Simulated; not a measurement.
{"film": "amorphous InGaZnO₄ of low density (5.24 g/cm³)", "defect": "one N in place of an O", "series": "N atoms in place of O in amorphous InGaZnO₄ of low density (5.24 g/cm³), from site to site", "method": "Plane-wave PAW DFT in our DFT code, at the one k-point (¼, ¼, ¼) and at the film's own fixed lattice. r²SCAN found the structures, with the middle of a smooth cutoff at 330 eV in the searches and then at 540 eV. HSE06, DD-PBE0 and HISS are single points at those structures, at 510 eV. DD-PBE0 has 1/ε∞ = 0.307 of exact exchange, by the film's calculated ε∞, and HISS is a double range-separated hybrid. An even number of electrons was relaxed without spin, and then tested for a lower magnetic state in r²SCAN, but not in the hybrids. \"HSE06, relaxed\" is no single point, but has each structure converged again in HSE06. At each charge DFT relaxed starting structures about the site. Where a first round of those gave a form of the wanted sort, with an even number of electrons, a learned potential proposed more. The lowest form of that sort was taken, which needn't be the lowest in the cell. Where hops were searched, it then settled, step by step, into any lower minimum that it reaches with its charge kept, either over less than 0.2 eV or, if that minimum is no hop away, by a way no higher than its lowest hop. The film wasn't annealed about it. At −1 it's the ion N³⁻ at the chosen O's site, or within 2.5 Å of it. At 0 that N has one hole, and at +1 it's bonded to a neighbouring O, wherever the two then lie. A lone N with two holes, or one that is bonded to several O, wasn't searched. A single hole counts as trapped if two atoms have at least 0.45 of its spin in r²SCAN, by Hirshfeld's moments. r²SCAN tends to spread a hole, and to distort the film too little about it. It may find none where a hybrid would, and the hybrids' single points may bind one too weakly. That, or a missed form, would make the correlation energy U too low. A formation energy has the Fermi level at the same method's conduction edge, counts N from ½N₂ and O from ½O₂ at rest, and has Kumagai and Oba's correction for a charge's images. A level (q/q′) is the Fermi level at which those charges' lowest forms tie. Unless they say otherwise, levels are counted from the same method's conduction edge in the perfect cell, with its atoms at rest, so a positive one is in the band. The valence edge is that cell's highest filled level, and a level under it means that the holes would rather be in the band. Two charges' forms may lie at different places, and what is calculated from both then includes the energy of that move. The edges are from a 2×2×2 mesh through Γ. Electrons that spread over more than a quarter of the atoms are the band's, and give no value. Atoms' charges and spins, lengths and harmonic wavenumbers are r²SCAN's, the last with all but the defect's own atoms held. A free energy adds the ideal gases, those atoms' modes and an O₂'s spin states, less the chosen O's three modes for each O of the film that those atoms include or replace, and no other change in the film's vibrations or edges. To see whether the glass itself had relaxed, each of r²SCAN's forms was undone and relaxed, which can miss a gain. A form one hop away wasn't, and may include one. It's the end of a hop that was recorded, and others may end lower. In, Ga and Zn count as bonded to O, F or N within 2.65, 2.35 and 2.5 Å, and to Cl within 0.35 more. Two anions are bonded within 2.1 Å, or 2.3 with Cl. A metal's count of O leaves out an added O₂. Its bond to O is broken or made if it passes that length by 0.15 Å on both sides. Coordinates are in Å from the middle of the defect's anions, or from the O that has most of a lone hole, as are a form's distances to the chosen site and to other forms. The film's change leaves out any atom that is added or taken out, with its bonds.", "film's_making": "The film is modelled by 8 cubic, periodic and stoichiometric cells of 168 atoms, with no surface and no hydrogen of their own. A learned potential cooled each from a melt, at 10 K/ps from 1,900 to 700 K, in a swollen box that it then released, which left it less dense, with wider voids. r²SCAN relaxed the cells to zero pressure, though a cube keeps a shear stress of about 1 GPa, and aged them: it put a vacancy (neutral, and +2) or a proton at each O, or a hydride beside each metal atom, relaxed, undid that and relaxed again, and kept any form that was over 0.04 eV lower with no O–O or metal–metal bond. A wider search can still find lower ones. A sputtered or ALD film isn't made so, and its structure may differ.", "known_errors": "At 30 sites of ten such defects in three compositions, r²SCAN's search was repeated with up to twice the starts and other random shakes. Of their 55 forms, 51 kept their energy within 0.05 eV. The other four differed by 0.3 to 0.5 eV (20 to 35% of r²SCAN's mean gap), two each way, so a search can miss a lower form. In cells four times as large, relaxed again in r²SCAN at the lower cutoff and with no new search, 55 formation energies moved by 0.13 eV, and 39 levels by 0.12 (root mean squares; both about 9% of that gap). Those of charged added O, of two holes and of two trapped electrons moved by up to 0.5. At the same structures, 16 r²SCAN levels differed in VASP by 0.04 eV, and 47 formation energies by 0.08 (root mean squares; 3 and 6% of that gap). From each method's conduction edge, 27 two-electron levels of added O, and of N, F or Cl in an O's place, lay on average 0.60 eV higher in r²SCAN than in the RPA with G₀W₀'s edge, and 0.42 higher in HSE06 (20 and 14% of G₀W₀'s gap). DD-PBE0's and HISS's differed from the RPA's by 2 and 4% of it (root mean squares).", "lab_check": "No energy or level of this defect in an amorphous film was compared with a measurement, so those and their trends with composition are unchecked. In crystals, the enthalpies of making Zn₃N₂, GaN and InN from their metals' oxides and N₂, with O₂ given off, were compared with measured ones, at 298 K and with r²SCAN's harmonic modes. HSE06's were 8% too low (0.39 eV for each N; a root mean square), which misses our bar of 0.2 eV, DD-PBE0's 8%, r²SCAN's 6% and HISS's 3%. HSE06's changes between metals were off by 22% of the measured changes, within our bar of 50%. In crystalline ZnO, the (0/−1) level's depth under the conduction edge was compared with a measured optical threshold. HSE06's was 45% too shallow (0.95 eV), which misses our bar of 0.3 eV, r²SCAN's 72%, DD-PBE0's 30% and HISS's 27%, though a threshold can overstate a level's depth. There HSE06 puts most of the neutral form's hole on N, as is observed. The level's change between oxides is unchecked. HSE06's gap of amorphous InGaZnO₄ is 21% under measured ones, and DD-PBE0's and HISS's are 8 to 9% over.", "cell": {"atoms": "In24 Ga24 Zn24 O96", "side_Å": 13.19, "film's_density_g/cm³": 5.24}, "site": "cell 5, site 109 (Ga2Zn), an O that was chosen at random, apart from its cell's others", "that_O_in_the_perfect_film": {"its_metals_(and_how_many_O_each_has)": "Ga at 1.81 Å (4 O), Ga at 1.85 Å (4 O), Zn at 2.01 Å (4 O)", "Bader_charge_e": -1.3, "electron's_potential_energy_over_the_mean_at_O_eV": -0.09, "atoms_within_3.5_Å_of_it_xyz": "O 0.00 0.00 0.00; Ga 0.50 1.65 -0.57; Ga 1.54 -1.02 0.17; Zn -1.25 -1.21 -1.01; O 1.94 -1.02 -1.66; O 0.98 -2.57 0.93; Zn 0.62 -0.09 -2.96; O 0.55 1.78 -2.39; O -0.37 3.05 0.25; O -2.99 -0.87 -0.20; O 2.76 -0.30 1.41; O 2.20 2.27 -0.13; Zn -0.70 2.33 2.03; O -2.36 1.40 1.67; O -1.25 -0.54 -3.03; O -0.59 -2.90 -1.55; Ga -3.23 0.95 0.15; O -2.57 1.89 -1.30"}, "cell's_gap_eV": {"r²SCAN": 1.35, "HSE06": 2.49, "DD-PBE0": 3.74, "HISS": 3.38, "HSE06, relaxed": 2.54}, "calculated_static_permittivity_in_the_correction": 10.0, "charges": [{"charge": "+1", "starting_structures": "33", "it_is": "N bonded to an O", "bonds": ["O–N at 1.588 Å"], "its_anions": [{"atom": "O", "its_metals_(and_how_many_O_each_has)": "Ga at 1.99 Å (4 O), Ga at 2.02 Å (3 O)", "Bader_charge_e": -0.88}, {"atom": "N", "its_metals_(and_how_many_O_each_has)": "Ga at 1.86 Å (3 O), Ga at 1.88 Å (3 O), Zn at 1.98 Å (3 O)", "Bader_charge_e": -0.94}], "from_the_chosen_site_Å": 1.74, "film's_change": {"furthest_move": "Zn by 1.46 Å", "move_over_0.5_Å": "2 Zn", "bonds_broken": "1 Zn–O", "bonds_made": "1 Zn–O"}, "atoms_within_3.5_Å_xyz": "O 0.69 -0.27 -0.28; N -0.69 0.27 0.28; Ga 0.24 -0.55 1.67; Ga -0.53 2.14 0.27; Zn -2.33 -0.54 -0.48; Ga 1.10 -1.83 -1.45; O -1.81 -2.36 -0.65; O -0.49 -2.05 2.25; O 1.52 0.26 2.67; O -0.79 2.61 -1.45; O 1.05 2.89 0.81; O 1.07 -3.18 -0.20; O 0.46 0.42 -3.38; Zn -1.15 1.44 -2.97", "its_own_atoms'_wavenumbers_cm⁻¹": [775, 671, 616, 369, 289, 235], "formation_energy_eV": {"r²SCAN": 5.68, "HSE06": 5.87, "DD-PBE0": 6.46, "HISS": 6.51, "HSE06, relaxed": 5.88}, "of_which_the_images'_correction_in_r²SCAN_eV": 0.13, "to_add_for_a_free_energy_eV": {"against": "1 bar of N₂ and 0.2 bar of O₂", "100 °C": -0.09}}, {"charge": "0", "starting_structures": "8, of which 1 shared their charge with a band, or had no bond to hold it", "its_anions": [{"atom": "N", "its_metals_(and_how_many_O_each_has)": "Ga at 1.86 Å (3 O), Ga at 1.89 Å (3 O), Zn at 1.96 Å (3 O)", "Bader_charge_e": -1.17, "spin": 0.75}], "atoms_with_at_least_0.1_of_the_hole's_spin": [{"atom": "N", "its_metals_(and_how_many_O_each_has)": "Ga at 1.86 Å (3 O), Ga at 1.89 Å (3 O), Zn at 1.96 Å (3 O)", "Bader_charge_e": -1.17, "spin": 0.75, "is_the_defect's_own_atom": true}], "from_the_chosen_site_Å": 0.12, "film's_change": {"furthest_move": "O by 0.09 Å"}, "atoms_within_3.5_Å_xyz": "N 0.00 0.00 0.00; Ga 0.53 1.72 -0.45; Ga 1.56 -1.01 0.35; Zn -1.29 -1.18 -0.89; O 1.94 -0.98 -1.51; Zn 0.62 -0.04 -2.82; O 1.01 -2.57 1.08; O 0.59 1.85 -2.27; O -3.03 -0.84 -0.10; O -0.36 3.12 0.37; O -2.29 1.37 1.76; O 2.80 -0.28 1.56; O -1.25 -0.50 -2.94; O 2.22 2.35 -0.02; O -0.63 -2.88 -1.43; Zn -0.68 2.39 2.13; Ga -3.23 0.98 0.26; O -2.60 1.94 -1.19", "formation_energy_eV": {"r²SCAN": 4.49, "HSE06": 4.6, "DD-PBE0": 4.61, "HISS": 4.67, "HSE06, relaxed": 4.6}}, {"charge": "−1", "starting_structures": "25", "it_is": "a nitride ion", "its_anions": [{"atom": "N", "its_metals_(and_how_many_O_each_has)": "Ga at 1.85 Å (3 O), Ga at 1.87 Å (3 O), Zn at 1.91 Å (2 O), Zn at 2.10 Å (3 O)", "Bader_charge_e": -1.58}], "from_the_chosen_site_Å": 0.31, "film's_change": {"furthest_move": "Zn by 1.72 Å", "move_over_0.5_Å": "4 Zn and 2 O", "bonds_broken": "3 Zn–O", "bonds_made": "1 In–O and 3 Zn–O"}, "atoms_within_3.5_Å_xyz": "N 0.00 0.00 0.00; Ga 0.50 1.42 -1.08; Ga 1.58 -1.00 0.06; Zn -1.25 -1.31 -0.60; Zn -0.50 1.50 1.38; O 0.92 -2.63 0.70; O -0.34 2.86 -0.13; O -2.42 1.34 1.31; O 2.49 -0.82 -1.61; O 2.17 2.12 -0.69; O 2.86 -0.49 1.34; O -3.14 -0.99 -0.31; O 1.01 1.86 2.58; O 0.23 1.77 -2.83; O -0.98 -2.88 -1.64; Ga -3.36 0.86 -0.15", "its_own_atoms'_wavenumbers_cm⁻¹": [738, 643, 458], "highest_filled_Kohn–Sham_level,_where_it's_over_the_valence_edge_and_lies_at_the_defect,_from_the_conduction_edge_eV": {"HSE06": -1.86, "DD-PBE0": -3.06, "HISS": -2.64, "HSE06, relaxed": -1.92}, "formation_energy_eV": {"r²SCAN": 4.21, "HSE06": 3.97, "DD-PBE0": 3.54, "HISS": 3.89, "HSE06, relaxed": 3.93}, "of_which_the_images'_correction_in_r²SCAN_eV": 0.1, "to_add_for_a_free_energy_eV": {"against": "1 bar of N₂ and 0.2 bar of O₂"}}], "between_the_charges'_forms_in_r²SCAN_Å": {"+1 and 0": 1.7, "+1 and −1": 1.9, "0 and −1": 0.4}, "levels_from_the_conduction_edge_eV": {"(+1/−1)": {"r²SCAN": -0.74, "HSE06": -0.95, "DD-PBE0": -1.46, "HISS": -1.31, "HSE06, relaxed": -0.97}, "(+1/0)": {"r²SCAN": -1.19, "HSE06": -1.26, "DD-PBE0": -1.84, "HISS": -1.84, "HSE06, relaxed": -1.28}, "(0/−1)": {"r²SCAN": -0.28, "HSE06": -0.64, "DD-PBE0": -1.08, "HISS": -0.78, "HSE06, relaxed": -0.67}}, "those_levels_over_the_valence_edge_eV": {"(+1/−1)": {"r²SCAN": 0.61, "HSE06": 1.54, "DD-PBE0": 2.28, "HISS": 2.07, "HSE06, relaxed": 1.57}, "(+1/0)": {"r²SCAN": 0.16, "HSE06": 1.22, "DD-PBE0": 1.9, "HISS": 1.54, "HSE06, relaxed": 1.26}, "(0/−1)": {"r²SCAN": 1.07, "HSE06": 1.85, "DD-PBE0": 2.66, "HISS": 2.6, "HSE06, relaxed": 1.88}}, "correlation_energy_U,_the_second_electron's_level_less_the_first's_eV": {"r²SCAN": 0.91, "HSE06": 0.63, "DD-PBE0": 0.77, "HISS": 1.06, "HSE06, relaxed": 0.62}, "stablest_of_these_charges_at_the_conduction_edge,_before_any_hop": {"r²SCAN": "−1", "HSE06": "−1", "DD-PBE0": "−1", "HISS": "−1", "HSE06, relaxed": "−1"}, "those_methods_agree_on_it": true, "notes": ["At charge −1, the film doesn't go back once the defect is undone, but in r²SCAN stays 0.17 eV over where it began."], "note_on_the_runs": "A run of rough relaxations has up to four, with the time of all and the steps of the longest.", "run_times": ["rough r²SCAN relaxations of a search, in our DFT code, 39 runs (168 atoms): 135 to 2,426 s each on 4 vCPUs (AMD EPYC, Intel Xeon).", "relaxations with a learned potential, and not DFT, 2 runs (168 atoms): 3 to 8 s each on one shared H100.", "r²SCAN relaxation and single point, in our DFT code, 5 runs (168 atoms): 262 to 658 s each on 8 vCPUs (AMD EPYC, Intel Xeon).", "single points in HSE06, DD-PBE0, HISS, with the search for lower states, in our DFT code, 3 runs (168 atoms): 56 to 101 s each on one H100.", "HSE06 relaxation and single point, in our DFT code, 3 runs (168 atoms): 29 to 50 s each on one H100.", "r²SCAN force constants by finite differences, in our DFT code, 3 runs (168 atoms): 208 to 771 s each on 8 vCPUs (AMD EPYC, Intel Xeon).", "the molecule N₂ in each method, with its modes, in our DFT code (2 atoms): 323 s on 8 vCPUs (Intel Xeon).", "the molecule O₂ in each method, in our DFT code (2 atoms): 46 s on one H200.", "rough r²SCAN relaxations of a search, in our DFT code (168 atoms): 62 s on 8 vCPUs (AMD EPYC).", "single points in HSE06, DD-PBE0, HISS, with the search for lower states, in our DFT code (168 atoms): 46 s on one H200.", "HSE06 relaxation and single point, in our DFT code (168 atoms): 27 s on one H200.", "single points in r²SCAN, HSE06, DD-PBE0, HISS, with the search for lower states, in our DFT code (168 atoms): 127 s on one H200.", "single points in HSE06, with the search for lower states, in our DFT code (168 atoms): 38 s on one H200."]}